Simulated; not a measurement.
{"formula": "CuP2Se", "space_group": "Pbca", "property": "point defect", "of": {"defect": "Cu vacancy"}, "method": {"name": "HSE06 supercell at one k-point, with the atoms held where r²SCAN+rVV10 left them after a search in PBEsol, and corrected for its size", "program": "VASP 6.6.1, with our DFT code for the band gap and the permittivities, and pydefect 0.10.1 for the correction"}, "notes": ["Charges from +3 to −1 were calculated, in a supercell of 128 atoms whose images lie 12.9 Å apart. There, at one mean-value k-point, away from Γ, VASP relaxed eleven defect structures with PBEsol, and then, with r²SCAN+rVV10, the best at each charge that the defect held. A relaxation stops, often at its first step in the second functional, once it is predicted to gain under 4 meV more in the first or 8 meV in the second, and that gain is counted. One that runs out of steps may have up to 50 meV left. The size correction (after Kumagai and Oba) uses a static permittivity of 10.3 to 14.8 by axis.", "The remaining notes are on the crystal's structure and ground state.", "r²SCAN+rVV10 puts Cu's and Ag's filled d levels too high, so such a compound's gap is typically 0.6 to 1.1 eV too narrow, and can close."], "caution": "Some of these results are doubtful; see the notes after them.", "values": {"host_band_gap_eV": 1.46, "stable_charges": [0, -1], "transition_levels": [{"charges": "0/-1", "above_valence_band_eV": null, "below_conduction_band_eV": null}]}, "structure": {"cell": {"a": 5.596, "b": 6.492, "c": 16.638}, "sites": [["Cu", "8c", 0.1613, 0.0742, 0.1205], ["P", "8c", 0.1975, 0.7161, 0.4072], ["P", "8c", 0.1959, 0.52, 0.996], ["Se", "8c", 0.0095, 0.7447, 0.6807]], "relaxed_in": "r²SCAN+rVV10", "starting_structure": "a calculated one from the Materials Cloud three-dimensional crystals database, as copied in the data set Massive Atomic Diversity"}, "ground_state": {"method": "r²SCAN+rVV10", "program": "our DFT code", "energy_above_hull_meV_per_atom": 0, "magnetic_order": "none"}, "notes_on_the_results": {"notes": ["VASP then ran HSE06 on two of the defect's structures and on the perfect cell, with the atoms held. Those are the states that were stable in r²SCAN or might become so, and the hybrid hasn't tested any other charge. The valence-band top is the perfect cell's highest level, moved by r²SCAN's step from its k-point to the true top, and the gap of 1.5 eV is HSE06's by our DFT code.", "A carrier is widely spread in the hybrid. In so small a cell its exchange with itself and the size correction then make its level too deep, so that isn't settled. In our tests such acceptors came out 0.15 to 0.35 eV deeper than measured.", "As the Fermi level rises through the gap, the defect's charge goes from 0 to −1. (0/−1) isn't settled, and came out 0.07 eV above the valence-band top and 1.39 eV below the conduction-band bottom. No positive state was found to be stable in the gap.", "Counting from the valence-band top, the study from r²SCAN+rVV10's energies, in the same gap, has (0/−1) shallow, about 0.059 eV from the valence-band top by a hydrogen-like model.", "At a charge of 0, with one unpaired electron, its 2 nearest P (at first 2.25 Å away) move about 0.1 Å inwards, and its 2 nearest Se (at first 2.40 to 2.45 Å away) move about 0.15 Å outwards. At a charge of −1, its 2 nearest P (at first 2.25 Å away) move about 0.1 Å inwards, and its 2 nearest Se (at first 2.40 to 2.45 Å away) move about 0.15 Å outwards.", "At a charge of 0 a carrier has a wide orbital, which in so small a cell gains up to 0.05 eV too much by exchange with itself, so it may be bound that much less."], "on_the_method": {"known_error": "This sort of defect wasn't checked systematically, but donors' levels deeper than 0.1 eV were 0.3 eV from measured ones on average, and anion vacancies' 0.5 eV."}}, "run_times": {"this_property": ["Our DFT code, r²SCAN single point (32 atoms, 18 k-points): 38 s on 4 vCPUs (Intel Xeon).", "Our DFT code, r²SCAN single point (32 atoms, 72 k-points): 14 s on 16 vCPUs (AMD EPYC).", "Our DFT code, r²SCAN single point with band energies, 3 runs (32 atoms, 40 k-points): from 19 s (bands at 23 k-points) to 37 s (bands at 79 k-points) on 16 vCPUs (AMD EPYC), summing to 80 s.", "Our DFT code, HSE06 single point with band energies (32 atoms, 30 k-points, bands at 4 k-points): 69 min on 32 vCPUs (AMD EPYC).", "Our DFT code, r²SCAN single point with band energies (32 atoms, 36 k-points, bands at 4 k-points): 17 s on 16 vCPUs (AMD EPYC).", "Our DFT code, r²SCAN DFPT Γ-point phonons, permittivity and Born charges with their ground state (32 atoms, 40 k-points, further k-points of its own for the field's response): 4.0 min on 16 vCPUs (AMD EPYC).", "pydefect, finite-size charge corrections, 11 runs: 2 to 3 s each on 4 vCPUs, summing to 29 s.", "Its runs, timed or not, include those on the perfect crystal, and the semilocal search for the defect's structures."]}}